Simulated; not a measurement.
{"step": "cyclo[C(C)CHCHCHCH]* → cyclo[C(C)CCHCHCH]* + H*", "face": "Ru(0001)", "about": "Part of a network of reactions for the thermal atomic layer deposition of Ru on itself. The slab was cut from the crystal at rev-vdW-DF2's lattice (a = 2.711, c = 4.276 Å), and is 6.4 Å thick, with its lowest 50% of atoms held. In rev-vdW-DF2's tests of this slab with Cl, CO and an adatom, a finer k-mesh than the energies' moved an energy of adsorption by up to 0.01 eV (0.5%), a wider cell (where the site was the same) by 0.01 eV (0.6%), and more held layers by 0.07 eV (3.3%), where the percentages are of those energies' mean size.", "method": "Plane-wave PAW DFT in our DFT code. rev-vdW-DF2 made the structures and vibrations, from starts that learned potentials proposed, and r²SCAN+rVV10, optB88-vdW and RPBE are single points on those structures. optB88-vdW is close kin to rev-vdW-DF2, so their agreement shows little, and RPBE has no dispersion, so it binds large fragments too weakly. A star marks what is adsorbed. Each fragment is alone in its cell on a clean face, where a film that grows is crowded and rough. Energies are electronic, with no zero-point energy unless they say so. The slab is Ru64, with its lowest 32 atoms held, in a cell of 1.02 nm² by 25 Å, with a dipole correction. Its k-mesh is 2×2 shifted for structures and 3×3 shifted for energies, which are extrapolated from a Gaussian smearing of 0.2 eV. Each energy had a search for lower electronic states. rev-vdW-DF2's also tested for a magnet, and the other methods have spin only where it found one. Wavenumbers are with the slab held still, so by the reduced mass the stretch of a bond to one of its atoms is too low, by up to about half where that atom is much the lighter. Reactants and products are each at their lowest found, and apart, from runs that aren't among those timed here. Atoms count as bonded within 1.22 times the sum of their covalent radii plus 0.1 Å, and hollows of different stacking aren't told apart.", "search": "The learned potential PET-MAD began 18 scans and 40 guesses with the bonds half made, and refined the lowest, which it also tried at 24 other places. Another learned potential climbed from 32 copies of the lowest tops. DFT tried 2 of the lowest paths, and a lower one may exist. Moves between sites and conformers are taken to be faster than the step. One calculator jumped between all these structures, which is the likely cause of any warning on its trajectory's energy.", "known_errors": ["Against 15 barriers of small molecules on Ru, Rh, Ir and NiAl, derived from measurements (three are those of functionals that match molecular beams, one of them RPBE), the mean absolute error was 0.41 eV (46% of the mean size) in rev-vdW-DF2, 0.50 (55%) in r²SCAN+rVV10, 0.35 (39%) in optB88-vdW and 0.16 (18%) in RPBE. On average rev-vdW-DF2 put the 7 from the gas 0.56 eV (77%) too low, the 5 splittings on the surface 0.29 eV (31%) too low and the 3 recombinations 0.28 eV (22%) too high. In rev-vdW-DF2, 29 differences between them of over 0.2 eV (0.87 on average) were 58% off, and 86% had the right sign. So rev-vdW-DF2 missed our pass mark (0.2 eV and 25%, with differences under 50% off and 85% right in sign). RPBE met it. Trends between faces are barely tested. No measured case had a halogen, a precursor or a large ligand, or was on Mo or a silicide.", "A random 162 steps were searched again on PET-MAD alone, about three times as hard and from another seed. In rev-vdW-DF2 its top was over 0.1 eV lower (about 14% of a typical barrier) in 24, and that much higher in 11. Only 10 of the lower ones were converged saddles that lead to the products, and those were at most 0.5 eV lower.", "As a test of the program alone, VASP made r²SCAN+rVV10 single points on the same structures for 1099 steps of smaller fragments without spin. Its barriers differed from our DFT code's by a mean 0.004 eV (0.6% of their mean size), and by at most 0.03."], "outcome": "The top is a saddle that was converged on DFT's forces, with a negative curvature along its mode. DFT relaxations from its two sides gave the structures before and after it. Those could stop at 0.05 eV/Å, so either may be a shelf and no true minimum.", "top_above_the_reactants_eV": {"rev-vdW-DF2": 0.84, "r²SCAN+rVV10": 0.84, "optB88-vdW": 0.91, "RPBE": 0.91, "range": "0.07 eV, 8% of their mean size (0.07 eV without RPBE)"}, "reaction_energy_eV": {"rev-vdW-DF2": 0.26, "r²SCAN+rVV10": 0.22, "optB88-vdW": 0.33, "RPBE": 0.34, "range": "0.12 eV, 42% of their mean size (0.11 eV without RPBE)", "signs": "agree"}, "rates": {"about": "By transition-state theory, at kT/h over the highest in free energy of the top and the two sides, with no tunnelling, diffusion or count of equivalent paths. Where two fragments meet, a constant is per site, and is to be multiplied by both coverages. The adsorbate's atoms vibrate harmonically on a rigid slab, with imaginary modes and those under 50 cm⁻¹ raised to that, which understates the entropy of what is loosely bound.", "°C": [200, 300, 400], "forward": {"rev-vdW-DF2_zero_point_change_to_the_top_eV": -0.17, "rev-vdW-DF2_prefactor_over_the_top_at_300_°C_per_s": "9.6e+12", "log10_rate_constant_per_s": {"rev-vdW-DF2": [5.8, 7.1, 8.0], "r²SCAN+rVV10": [5.8, 7.1, 8.1], "optB88-vdW": [5.1, 6.5, 7.5], "RPBE": [5.0, 6.5, 7.5], "range": [0.8, 0.6, 0.6], "range_without_RPBE": [0.7, 0.6, 0.6]}}, "backward": {"rev-vdW-DF2_zero_point_change_to_the_top_eV": -0.03, "rev-vdW-DF2_prefactor_over_the_top_at_300_°C_per_s": "1.4e+13", "log10_rate_constant_per_s": {"rev-vdW-DF2": [7.2, 8.3, 9.1], "r²SCAN+rVV10": [6.8, 8.0, 8.8], "optB88-vdW": [7.2, 8.3, 9.1], "RPBE": [7.3, 8.3, 9.1], "range": [0.5, 0.3, 0.3], "range_without_RPBE": [0.4, 0.3, 0.3]}}}, "in_rev-vdW-DF2": {"apart": {"cyclo[C(C)CHCHCHCH]*": "C to 3 Ru; C to 1 Ru (×5)", "cyclo[C(C)CCHCHCH]*": "C to 3 Ru (×2); C to 1 Ru (×3)", "H*": "H to 3 Ru"}, "along_the_path": {"before": {"eV_against_the_top_on_the_structures_mesh": -0.68, "parting_C3–H4_Å": 1.1, "bonded": "C to 3 Ru; C to 1 Ru (×4)"}, "top": {"eV_against_the_top_on_the_structures_mesh": 0.0, "parting_C3–H4_Å": 1.65, "bonded": "C to 3 Ru (×2); C to 1 Ru (×3); H to 1 Ru"}, "after": {"eV_against_the_top_on_the_structures_mesh": -0.56, "parting_C3–H4_Å": 3.04, "bonded": "C to 3 Ru (×2); C to 1 Ru (×3); H to 3 Ru"}}, "at_the_top": {"bonds_to_the_slab_Å": {"C1–Ru(s)": [2.01, 2.02, 2.1], "C2–Ru(s)": [2.09], "C3–Ru(s)": [2.08, 2.34, 2.49], "H4–Ru(s)": [1.67], "C5–Ru(s)": [2.17], "C7–Ru(s)": [2.5]}, "own_bonds_Å": {"C1–C2": 1.46, "C2–C3": 1.48, "C3–C5": 1.47, "C5–C7": 1.47, "C2–C9": 1.47, "C7–C9": 1.42}, "bader_charge_e": -0.94, "bader_charges_e": {"C1": -0.49, "C2": -0.1, "C3": -0.22, "C5": -0.13, "C7": -0.1, "C9": -0.09}, "work_function_eV": {"clean": 5.3, "with_it": 4.68}, "d_band_centre_of_the_bonded_atoms_when_clean_eV": -1.46, "largest_move_of_a_slab_atom_Å": 0.19, "wavenumbers_cm-1": "859i 136 170 215 270 329 352 434 493 570 589 663 704 723 738 765 831 906 964 1005 1055 1133 1177 1234 1299 1340 1780 3078 3084 3109", "structure_Å": "C1 0.00 0.00 1.26; C2 0.16 1.29 1.93; C3 1.38 2.09 1.67; H4 2.86 1.37 1.85; C5 1.11 3.47 2.10; H6 1.84 4.09 2.62; C7 -0.33 3.55 2.37; H8 -0.81 4.38 2.89; C9 -0.89 2.25 2.27; H10 -1.90 1.97 2.59; Ru(s) 1.40 -0.86 0.09; Ru(s) -0.02 1.58 -0.13; Ru(s) -1.43 -0.82 0.10; Ru(s) 2.73 1.55 0.19; Ru(s) 1.33 3.91 -0.02; Ru(s) -1.35 3.86 0.11"}}, "run_times": ["a search for a fragment's poses with the learned potential PET-MAD (74 atoms): 370 s on 16 vCPUs (AMD EPYC).", "a search for a step's saddles with the learned potential PET-MAD (74 atoms): 1,062 s on 16 vCPUs (AMD EPYC).", "rev-vdW-DF2 search for a saddle and its ends in our DFT code, with the learned potential PET-MAD choosing the steps, 2 runs (74 atoms): 578 to 2,336 s each on 16 vCPUs (Intel Xeon).", "rev-vdW-DF2 relaxation of a slab in our DFT code (64 atoms): 29 s on 16 vCPUs (AMD EPYC).", "rev-vdW-DF2 single point on a slab in our DFT code, with a search for lower electronic states, 3 runs (64 to 74 atoms): 18 to 384 s each on 16 vCPUs (AMD EPYC, Intel Xeon).", "r²SCAN+rVV10 single point on a slab in our DFT code, with a search for lower electronic states, 2 runs (64 to 74 atoms): 115 to 437 s each on 16 vCPUs (AMD EPYC, Intel Xeon).", "optB88-vdW single point on a slab in our DFT code, with a search for lower electronic states, 2 runs (64 to 74 atoms): 35 to 82 s each on 16 vCPUs (AMD EPYC, Intel Xeon).", "RPBE single point on a slab in our DFT code, with a search for lower electronic states, 2 runs (64 to 74 atoms): 31 to 92 s each on 16 vCPUs (AMD EPYC, Intel Xeon).", "searches for saddles and their ends with a learned potential, and not DFT (74 atoms): 35 s on one shared H100.", "rev-vdW-DF2 force constants of an adsorbate by finite differences in our DFT code, 2 runs (74 atoms): 628 to 733 s each on 16 vCPUs (AMD EPYC, Intel Xeon)."]}